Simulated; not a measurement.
{"formula": "LaAgSe2", "space_group": "P-42_1m", "property": "spin–orbit splittings at the band edges", "method": {"name": "r²SCAN with spin–orbit coupling", "program": "dft", "known_error": "In our tests on 11 semiconductors with no atom heavier than tellurium, r²SCAN's split-off energies were typically 5% under the measured ones (in Carrier and Wei, arXiv:cond-mat/0403409), while its gaps are usually too narrow, and its spin splittings have had only one test against measurement (Sakano et al., arXiv:1205.3005)."}, "notes": ["The bands, and so the gap, were made self-consistent with spin–orbit coupling, with no atom moved.", "The remaining notes are on the crystal's structure and ground state.", "r²SCAN+rVV10 puts Cu's and Ag's filled d levels too high, so such a compound's gap is typically 0.6 to 1.1 eV too narrow, and can close."], "values": {"r²SCAN_gap_without_the_coupling_eV": 1.46, "r²SCAN_gap_with_the_coupling_eV": 1.46, "valence_top_at": "Γ", "conduction_bottom_at": "Γ", "valence_spin_splitting_meV": 0, "valence_spin_splitting_coefficient_α_eV_Å": 0.08, "conduction_spin_splitting_meV": 0, "conduction_spin_splitting_coefficient_α_eV_Å": "under 0.05"}, "structure": {"cell": {"a": 6.957, "c": 4.546}, "sites": [["Ag", "2a", 0, 0, 0], ["La", "2c", 0, 0.5, 0.2459], ["Se", "4e", 0.2, 0.7, 0.7503]], "relaxed_in": "r²SCAN+rVV10", "starting_structure": "a calculated one, made by putting other elements into a structure from the Materials Project or the Crystallography Open Database and relaxing it with the learned potential PET-OMat"}, "ground_state": {"method": "r²SCAN+rVV10", "program": "dft", "energy_above_hull_meV_per_atom": 54, "magnetic_order": "none"}, "notes_on_the_results": {"notes": ["Without the coupling, neither edge is a threefold level that lies clear of the other bands, so no split-off energy is given.", "Spins at the valence edge: the band's two branches lie within 1 meV of each other. Near Γ they part by 2αk, with a linear coefficient α of 0.08 eV Å across [0 0 1] and next to nothing along it. The spins turn the opposite way to k as k goes round the point, in Dresselhaus's pattern. Their component along any one axis makes up at most 50% of their squared length, with each direction of k weighted by its splitting squared. Rashba's pattern makes up 0% of the spins' squared length, with the same weights.", "Spins at the conduction edge: the band's two branches lie within 1 meV of each other. Near Γ they have no splitting that is linear in k, or one with a coefficient under 0.05 eV Å.", "The remaining notes are on the crystal's structure and ground state.", "Another structure of this formula, one built by analogy with a form of LaCuSe₂, in space group P2_1/c, lies 53 meV per atom below the crystal."]}, "run_times": {"this_property": ["r²SCAN single point, 2 runs (8 atoms): 8 s (48 k-points) and 11 s (180 k-points) on 4 vCPUs (AMD EPYC).", "r²SCAN single point with band energies, 2 runs (8 atoms, 48 k-points): 5 s (bands at 3 k-points) and 13 s (bands at 46 k-points) on 4 vCPUs (AMD EPYC).", "r²SCAN+SOC single point with band energies (8 atoms, 48 k-points, with a search for the band edges over many further k-points): 28 s on 16 vCPUs (AMD EPYC).", "Together these used 9.9 vCPU-minutes."]}}